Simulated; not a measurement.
{"formula": "Cs4VCl6", "space_group": "P4/mnc", "property": "electric field gradients and quadrupole couplings", "method": {"name": "r²SCAN+U+rVV10 (U = 1 eV on V)", "program": "dft", "known_error": "In our tests on 74 crystals, none a known magnet or with a U, 83 quadrupole couplings lay typically 10% from the measured ones, but small ones can be far off, and in four salts with nearly degenerate d orbitals Fe's Mössbauer splittings were mostly 1.6 to 3 times too large."}, "notes": ["The gradients are for atoms at rest. Vzz is the tensor's principal value of largest size. A coupling is the size of eQVzz/h, for the isotope's tabulated quadrupole moment Q (Stone, IAEA, INDC(NDS)-0833, 2021). A site's number counts its element's sites in the structure's order.", "The gradients are those of the magnetic state, whose order, uneven filling of the orbitals or slight distortion can give a site a gradient or an asymmetry that the structure's symmetry forbids. Where it makes a site's atoms differ, the largest is given. An NQR line leaves out the hyperfine field of that order, which would split it.", "The remaining notes are on the crystal's structure and ground state.", "In our tests on five chlorides and bromides, the gap in r²SCAN with a U was up to 1.5 eV too narrow.", "r²SCAN+U+rVV10 can choose the wrong magnetic order, or give one to a crystal that really has none."], "caution": "The crystal's structure or ground state is in some doubt; see the notes after the results.", "values": {"sites": {"Cs": {"Vzz_1e21_V_per_m2": -12.5, "asymmetry": 0.25, "isotope": "133Cs", "quadrupole_coupling_size_MHz": 1.03, "highest_NQR_line_MHz": 0.22}, "V": {"Vzz_1e21_V_per_m2": -2.1, "asymmetry": 0.0, "isotope": "51V", "quadrupole_coupling_size_MHz": 2.64, "highest_NQR_line_MHz": 0.566}, "Cl1": {"Vzz_1e21_V_per_m2": 5.57, "asymmetry": 0.0, "Vzz_axis": "along c (towards a neighbouring V)", "isotope": "35Cl", "quadrupole_coupling_size_MHz": 11.0, "highest_NQR_line_MHz": 5.51}, "Cl2": {"Vzz_1e21_V_per_m2": 5.92, "asymmetry": 0.1, "Vzz_axis": "at right angles to c (towards a neighbouring V)", "isotope": "35Cl", "quadrupole_coupling_size_MHz": 11.7, "highest_NQR_line_MHz": 5.86}}}, "structure": {"cell": {"a": 8.968, "c": 9.644}, "sites": [["Cs", "8g", 0.1567, 0.6567, 0.25], ["V", "2a", 0, 0, 0], ["Cl", "4e", 0, 0, 0.2601], ["Cl", "8h", 0.1006, 0.2704, 0]], "relaxed_in": "r²SCAN+U+rVV10 (U = 1 eV on V)", "starting_structure": "a calculated one from the Alexandria database"}, "ground_state": {"method": "r²SCAN+U+rVV10", "program": "dft", "energy_above_hull_meV_per_atom": 64, "magnetic_order": "ferromagnetic", "kind_of_order_is_decided_in_this_method": false}, "notes_on_the_results": {"notes": ["By Löwdin's projections, Cl1's p orbital along the axis of Vzz holds 1.81 electrons, and the two across it 1.84 each on average; Cl2's p orbital along the axis of Vzz holds 1.80 electrons, and the two across it 1.84 each on average. These counts move charge from anions to cations, so they compare only between sites with like neighbours, and to about 0.03 electron. In our tests an imbalance of under 0.2 electron followed the gradient poorly.", "The remaining notes are on the crystal's structure and ground state.", "The magnetic order is undecided, since the lowest states are too close to rank with confidence. The spins lie 8.0 Å or more apart and hardly couple, so they would be paramagnetic at all but the lowest temperatures.", "The gap depends on the order: in r²SCAN+U+rVV10 and on the same k-points, another state, with opposed spins and no net moment, has a gap that is 0.08 eV wider."]}, "run_times": {"this_property": ["r²SCAN+U+rVV10 single point with electric field gradients (22 atoms, 54 k-points, spin-polarised): 82 s on 16 vCPUs (Intel Xeon).", "r²SCAN+U+rVV10 single point (22 atoms, 54 k-points, spin-polarised): 50 s on 16 vCPUs (Intel Xeon).", "Together these used 35 vCPU-minutes."]}}